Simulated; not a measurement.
{"layers_of": "CN", "formula": "CN", "series": "Only the coverage changes.", "face": "Rh(211)", "about": "Part of a network of reactions for the thermal atomic layer deposition of Rh on itself. The slab was cut from the crystal at rev-vdW-DF2's lattice (a = 3.811 Å), and is 8.4 Å thick, with its lowest 50% of atoms held. It has (111) terraces three atoms wide, between (100) steps. In rev-vdW-DF2's tests of this slab with Cl, CO and an adatom, a finer k-mesh than the energies' moved an energy of adsorption by up to 0.02 eV (1.3%), a wider cell (where the site was the same) by 0.006 eV (0.4%), and more held layers by 0.03 eV (1.7%), where the percentages are of those energies' mean size. The clean slab has no moment in rev-vdW-DF2, but r²SCAN+rVV10 has a magnetic state that is 2 meV an atom lower, which isn't used.", "method": "Plane-wave PAW DFT in our DFT code. rev-vdW-DF2 made the structures and vibrations, from starts that learned potentials proposed, and r²SCAN+rVV10, optB88-vdW and RPBE are single points on those structures. optB88-vdW is close kin to rev-vdW-DF2, so their agreement shows little. RPBE has no dispersion, so it binds large fragments too weakly, to the slab and to each other. A star marks what is adsorbed. Energies are electronic, with no zero-point energy unless they say so. PET-MAD ran with D3 dispersion. The slab is Rh72, with its lowest 36 atoms held, in a cell of 1.07 nm² by 25 Å, with a dipole correction. Its k-mesh is 2×2 shifted for structures and 3×3 for energies, which are extrapolated from a Gaussian smearing of 0.2 eV. Each energy had a search for lower electronic states. rev-vdW-DF2's also tested for a magnet, and the other methods have spin only where it found one. Each layer is the lowest that was found with every copy whole and touching the slab, and with no atom of the slab over about 1.8 Å from its site. It has to repeat with the cell, so an order that doesn't fit is missed. Copies may not come within bonding distance, of about 1.25 single bonds, except by metal, Si or B atoms, or as bare P. Nothing here tests a layer against breaking up, or against a compound of the film.", "known_errors": ["Against 9 binding energies of H, O and small molecules on Ru, Rh and Ir, derived from measurements, the mean absolute error was 0.33 eV (29% of the mean size) in rev-vdW-DF2, 0.49 (43%) in r²SCAN+rVV10, 0.33 (29%) in optB88-vdW and 0.29 (25%) in RPBE. In rev-vdW-DF2, all of them were too strong. RPBE's error is mostly that of NH₃ and two alkanes, which it binds too weakly or not at all. In rev-vdW-DF2, 7 differences between them of over 0.2 eV (0.61 on average) were 25% off, and 100% had the right sign. So rev-vdW-DF2 missed our pass mark (0.2 eV and 25%, with differences under 50% off and 85% right in sign). Trends between faces are barely tested. No measured case had a halogen, a precursor or a large ligand, or was on Mo or a compound.", "Against the 7 densest layers seen in vacuum on Ru and Rh, the mean absolute error was 0.10 of a layer (17% of the mean size) in rev-vdW-DF2, 0.14 (23%) in r²SCAN+rVV10, 0.10 (17%) in optB88-vdW and 0.08 (14%) in RPBE. Ours end where one more molecule binds by under 30 kT, partly at assumed temperatures, and Cl's and Br's were 56% and 31% too dense in rev-vdW-DF2, though slow sticking may limit the measured ones. Against 2 measured falls of binding with coverage on Ru, the mean absolute error was 0.18 eV (41% of the mean size) in rev-vdW-DF2, 0.15 (34%) in r²SCAN+rVV10, 0.18 (40%) in optB88-vdW and 0.07 (16%) in RPBE. So rev-vdW-DF2 met our pass mark (20% in the layers, and 0.2 eV and 50% in the falls). No measured case was of a large ligand, or on Mo or a compound.", "For 42 random fragments and faces, a search twice as long from another seed differed by 0.010 eV a copy on average over 216 counts (4% of their mean change with coverage), and 0.24 at worst, where no atom of the slab had moved by over 0.8 Å. Where one had, it was 0.037 eV a copy on average over 69 counts (11% of their mean change with coverage), and 0.23 at worst.", "In 54 random cases with no spin in the narrower cells, VASP's r²SCAN+rVV10 gave the changes in a copy's mean energy with coverage within 0.011 eV of this program's on average (2.4% of their mean size), and 0.05 eV at worst."], "search": "At each count the learned potential PET-MAD began 48 to 96 relaxations, of ordered and random arrangements and of changes to the lowest. Another learned potential also ranked the lowest, with short anneals. DFT relaxed up to 4 of each count, and a lower one may exist.", "reaction": "CH4(g) + NH3(g) → CN* + 3.5 H2(g)", "how_to_read": "A further copy's energy is the mean for those added since the row before. Structures have z from the clean slab's highest atom. Only the last listed copy vibrates, with everything else still, and it needn't be a typical one.", "clean_face_in_rev-vdW-DF2": {"sides_Å": [[10.44, 0.0], [-2.09, 10.23]], "repeats_of_its_smallest_cell": 6, "work_function_eV": 5.15, "highest_atoms_Å": "Rh 5.91 0.85 -2.24; Rh 5.91 9.37 -2.24; Rh 3.82 2.55 -2.24; Rh 8.00 7.67 -2.24; Rh -0.35 5.96 -2.24; Rh 1.74 4.26 -2.24; Rh 0.00 8.52 -1.37; Rh 2.08 6.82 -1.37; Rh 0.00 0.00 -1.37; Rh 4.17 5.11 -1.37; Rh 6.26 3.41 -1.37; Rh 8.35 1.70 -1.37; Rh 2.43 9.36 -0.72; Rh 4.51 7.66 -0.72; Rh 2.43 0.84 -0.72; Rh 6.60 5.95 -0.72; Rh 8.69 4.25 -0.72; Rh 0.34 2.55 -0.72; Rh 4.83 1.66 0.00; Rh 6.92 -0.05 0.00; Rh 2.75 3.36 0.00; Rh 6.92 8.48 0.00; Rh -1.43 6.77 0.00; Rh 0.66 5.07 0.00"}, "layers": [{"copies": 1, "per_nm²": 0.9, "each_further_copy_eV": {"rev-vdW-DF2": 1.18, "r²SCAN+rVV10": 1.29, "optB88-vdW": 1.23, "RPBE": 1.94, "range": "0.76 eV, 54% of their mean size (0.11 eV without RPBE)", "signs": "agree"}, "in_rev-vdW-DF2": {"copies_by_their_bonds": {"C to 3 Rh; N to 2 Rh": 1}, "bonds_to_the_slab_Å": {"C–Rh": "2.06", "N–Rh": "2.06"}, "mean_bader_charge_e": -0.72, "work_function_eV": 5.29, "largest_move_of_a_slab_atom_Å": 0.18, "the_last_copy's_wavenumbers_cm-1": "332 337 343 390 462 1268", "structure_Å": "C 1.15 7.80 0.09; N 0.49 7.00 0.86"}}, {"copies": 3, "per_nm²": 2.8, "each_further_copy_eV": {"rev-vdW-DF2": 1.24, "r²SCAN+rVV10": 1.36, "optB88-vdW": 1.27, "RPBE": 1.99, "range": "0.75 eV, 51% of their mean size (0.12 eV without RPBE)", "signs": "agree"}, "mean_of_all_copies_eV": {"rev-vdW-DF2": 1.22, "r²SCAN+rVV10": 1.33, "optB88-vdW": 1.26, "RPBE": 1.97}, "in_rev-vdW-DF2": {"copies_by_their_bonds": {"C to 3 Rh; N to 2 Rh": 3}, "bonds_to_the_slab_Å": {"C–Rh": "2.06 to 2.08", "N–Rh": "2.07"}, "to_the_nearest_other_copy_Å": "5.39", "mean_bader_charge_e": -0.71, "work_function_eV": 5.56, "largest_move_of_a_slab_atom_Å": 0.19, "the_last_copy's_wavenumbers_cm-1": "317 325 345 365 455 1296", "structure_Å": "C 3.25 6.11 0.11; N 2.59 5.30 0.87; C -0.93 9.52 0.11; N -1.59 8.71 0.87; C 7.42 2.70 0.11; N 6.76 1.89 0.87"}}, {"copies": 4, "per_nm²": 3.7, "each_further_copy_eV": {"rev-vdW-DF2": 2.12, "r²SCAN+rVV10": 2.26, "optB88-vdW": 2.15, "RPBE": 2.95, "range": "0.83 eV, 35% of their mean size (0.14 eV without RPBE)", "signs": "agree"}, "mean_of_all_copies_eV": {"rev-vdW-DF2": 1.44, "r²SCAN+rVV10": 1.57, "optB88-vdW": 1.48, "RPBE": 2.22}, "in_rev-vdW-DF2": {"copies_by_their_bonds": {"C to 3 Rh; N to 2 Rh": 4}, "bonds_to_the_slab_Å": {"C–Rh": "2.04 to 2.13", "N–Rh": "2.04 to 2.12"}, "to_the_nearest_other_copy_Å": "2.94 to 2.95", "mean_bader_charge_e": -0.68, "work_function_eV": 5.67, "largest_move_of_a_slab_atom_Å": 0.22, "the_last_copy's_wavenumbers_cm-1": "287 340 373 392 482 1297", "structure_Å": "C 5.46 4.36 0.12; N 4.82 3.56 0.90; C -0.80 9.47 0.12; N -1.45 8.67 0.90; C 3.18 6.22 0.12; N 2.52 5.43 0.90; C 9.44 1.11 0.12; N 8.78 0.32 0.90"}}, {"copies": 6, "per_nm²": 5.6, "each_further_copy_eV": {"rev-vdW-DF2": 2.48, "r²SCAN+rVV10": 2.67, "optB88-vdW": 2.4, "RPBE": 2.84, "range": "0.44 eV, 17% of their mean size (0.27 eV without RPBE)", "signs": "agree"}, "mean_of_all_copies_eV": {"rev-vdW-DF2": 1.79, "r²SCAN+rVV10": 1.93, "optB88-vdW": 1.79, "RPBE": 2.42}, "in_rev-vdW-DF2": {"copies_by_their_bonds": {"C to 3 Rh; N to 2 Rh": 3, "C to 3 Rh": 3}, "bonds_to_the_slab_Å": {"C–Rh": "1.95 to 2.19", "N–Rh": "2.07"}, "to_the_nearest_other_copy_Å": "3.14", "mean_bader_charge_e": -0.56, "work_function_eV": 6.73, "largest_move_of_a_slab_atom_Å": 0.27, "the_last_copy_is_bonded": "C to 3 Rh", "the_last_copy's_wavenumbers_cm-1": "60 96 294 322 412 1799", "structure_Å": "C 9.50 0.98 0.09; N 8.89 0.23 0.93; C 5.33 4.39 0.09; N 4.71 3.64 0.93; C 1.15 7.80 0.09; N 0.54 7.05 0.93; C 7.18 6.67 1.21; N 7.65 7.25 2.16; C 0.92 3.26 1.21; N 1.40 3.83 2.16; C 5.09 -0.15 1.21; N 5.57 0.43 2.16"}}, {"copies": 8, "per_nm²": 7.5, "each_further_copy_eV": {"rev-vdW-DF2": 2.68, "r²SCAN+rVV10": 2.9, "optB88-vdW": 2.63, "RPBE": 3.43, "range": "0.80 eV, 27% of their mean size (0.27 eV without RPBE)", "signs": "agree"}, "mean_of_all_copies_eV": {"rev-vdW-DF2": 2.01, "r²SCAN+rVV10": 2.18, "optB88-vdW": 2.0, "RPBE": 2.67}, "in_rev-vdW-DF2": {"copies_by_their_bonds": {"C to 3 Rh; N to 2 Rh": 4, "C to 3 Rh": 2, "C to 3 Rh; N to 1 Rh": 2}, "bonds_to_the_slab_Å": {"C–Rh": "1.95 to 2.29", "N–Rh": "2.05 to 2.48"}, "to_the_nearest_other_copy_Å": "2.88 to 3.49", "mean_bader_charge_e": -0.53, "work_function_eV": 7.2, "largest_move_of_a_slab_atom_Å": 0.41, "the_last_copy_is_bonded": "C to 3 Rh", "the_last_copy's_wavenumbers_cm-1": "97 112 177 348 383 1873", "structure_Å": "C 8.05 5.27 1.08; N 7.84 5.76 2.15; C 0.83 3.16 1.17; N 1.27 3.76 2.11; C 5.00 8.27 1.17; N 5.44 8.88 2.11; C 5.23 4.52 0.08; N 4.64 3.82 0.98; C 7.54 2.61 0.10; N 6.94 1.90 0.99; C -1.03 9.64 0.08; N -1.63 8.94 0.98; C 1.28 7.73 0.10; N 0.68 7.01 0.99; C 1.79 10.38 1.08; N 1.58 10.88 2.15"}}, {"copies": 9, "per_nm²": 8.4, "each_further_copy_eV": {"rev-vdW-DF2": 3.09, "r²SCAN+rVV10": 3.34, "optB88-vdW": 3.11, "RPBE": 3.98, "range": "0.89 eV, 26% of their mean size (0.25 eV without RPBE)", "signs": "agree"}, "mean_of_all_copies_eV": {"rev-vdW-DF2": 2.13, "r²SCAN+rVV10": 2.31, "optB88-vdW": 2.12, "RPBE": 2.82}, "in_rev-vdW-DF2": {"copies_by_their_bonds": {"C to 3 Rh; N to 2 Rh": 5, "C to 3 Rh": 2, "C to 2 Rh": 1, "C to 3 Rh; N to 1 Rh": 1}, "bonds_to_the_slab_Å": {"C–Rh": "1.96 to 2.30", "N–Rh": "2.01 to 2.35"}, "to_the_nearest_other_copy_Å": "2.71 to 3.09", "mean_bader_charge_e": -0.52, "work_function_eV": 7.28, "largest_move_of_a_slab_atom_Å": 0.39, "the_last_copy_is_bonded": "C to 3 Rh; N to 2 Rh", "the_last_copy's_wavenumbers_cm-1": "348 391 418 510 538 1271", "structure_Å": "C 5.34 7.67 1.38; N 5.82 7.68 2.46; C 5.02 -0.14 1.27; N 5.36 0.37 2.31; C 1.43 2.12 1.13; N 1.83 1.90 2.24; C 9.39 1.16 0.11; N 8.79 0.43 0.97; C 1.20 7.84 0.07; N 0.58 7.08 0.92; C -0.92 9.55 0.06; N -1.50 8.86 0.98; C 7.86 5.32 1.00; N 8.29 4.39 1.64; C 5.45 4.33 0.05; N 4.88 3.59 0.93; C 3.30 6.12 0.09; N 2.70 5.39 0.97"}}, {"copies": 10, "per_nm²": 9.4, "each_further_copy_eV": {"rev-vdW-DF2": 3.36, "r²SCAN+rVV10": 3.69, "optB88-vdW": 3.37, "RPBE": 4.18, "range": "0.82 eV, 22% of their mean size (0.33 eV without RPBE)", "signs": "agree"}, "mean_of_all_copies_eV": {"rev-vdW-DF2": 2.26, "r²SCAN+rVV10": 2.44, "optB88-vdW": 2.24, "RPBE": 2.95}, "in_rev-vdW-DF2": {"copies_by_their_bonds": {"C to 3 Rh; N to 2 Rh": 6, "C to 3 Rh": 4}, "bonds_to_the_slab_Å": {"C–Rh": "1.97 to 2.36", "N–Rh": "2.03 to 2.07"}, "to_the_nearest_other_copy_Å": "2.67 to 2.94", "mean_bader_charge_e": -0.52, "work_function_eV": 7.64, "largest_move_of_a_slab_atom_Å": 0.34, "the_last_copy_is_bonded": "C to 3 Rh", "the_last_copy's_wavenumbers_cm-1": "44 131 247 268 379 1974", "structure_Å": "C 9.57 1.07 0.09; N 8.97 0.33 0.95; C -0.91 9.57 0.04; N -1.50 8.84 0.93; C 3.83 0.16 1.14; N 3.49 0.37 2.27; C 1.21 7.84 0.04; N 0.61 7.11 0.92; C 7.47 2.73 0.04; N 6.87 2.01 0.93; C 0.80 3.11 1.39; N 0.94 3.28 2.55; C 7.74 5.49 1.14; N 8.01 5.20 2.27; C 3.31 6.19 0.08; N 2.71 5.44 0.93; C 5.36 4.46 0.05; N 4.76 3.72 0.92; C 4.97 8.23 1.39; N 5.08 8.39 2.56"}}, {"copies": 11, "per_nm²": 10.3, "each_further_copy_eV": {"rev-vdW-DF2": 3.33, "r²SCAN+rVV10": 3.62, "optB88-vdW": 3.24, "RPBE": 4.01, "range": "0.77 eV, 22% of their mean size (0.38 eV without RPBE)", "signs": "agree"}, "mean_of_all_copies_eV": {"rev-vdW-DF2": 2.35, "r²SCAN+rVV10": 2.55, "optB88-vdW": 2.33, "RPBE": 3.05}, "in_rev-vdW-DF2": {"copies_by_their_bonds": {"C to 3 Rh; N to 2 Rh": 6, "C to 3 Rh": 3, "C to 2 Rh": 2}, "bonds_to_the_slab_Å": {"C–Rh": "1.96 to 2.37", "N–Rh": "2.03 to 2.06"}, "to_the_nearest_other_copy_Å": "2.68 to 2.93", "mean_bader_charge_e": -0.49, "work_function_eV": 7.96, "largest_move_of_a_slab_atom_Å": 0.37, "the_last_copy_is_bonded": "C to 3 Rh; N to 2 Rh", "the_last_copy's_wavenumbers_cm-1": "350 393 438 515 553 1264", "structure_Å": "C 2.40 1.62 1.38; N 2.34 2.07 2.48; C 9.55 1.03 0.05; N 8.95 0.33 0.94; C 3.30 6.17 0.07; N 2.71 5.43 0.95; C 5.36 4.45 0.05; N 4.80 3.72 0.94; C -0.88 9.58 0.07; N -1.48 8.85 0.95; C 7.78 5.49 1.15; N 7.73 5.48 2.34; C -0.35 3.60 1.15; N -0.35 3.55 2.34; C 2.87 9.91 1.40; N 2.99 10.06 2.57; C 5.29 7.78 1.38; N 5.74 7.83 2.48; C 7.45 2.73 0.05; N 6.86 2.02 0.95; C 1.22 7.89 0.07; N 0.62 7.15 0.94"}}, {"copies": 12, "per_nm²": 11.2, "each_further_copy_eV": {"rev-vdW-DF2": 4.59, "r²SCAN+rVV10": 5.02, "optB88-vdW": 4.54, "RPBE": 5.32, "range": "0.78 eV, 16% of their mean size (0.48 eV without RPBE)", "signs": "agree"}, "mean_of_all_copies_eV": {"rev-vdW-DF2": 2.54, "r²SCAN+rVV10": 2.76, "optB88-vdW": 2.52, "RPBE": 3.24}, "in_rev-vdW-DF2": {"copies_by_their_bonds": {"C to 3 Rh; N to 2 Rh": 6, "C to 3 Rh": 5, "C to 1 Rh": 1}, "bonds_to_the_slab_Å": {"C–Rh": "1.94 to 2.16", "N–Rh": "2.02 to 2.10"}, "to_the_nearest_other_copy_Å": "2.66 to 2.84", "mean_bader_charge_e": -0.45, "work_function_eV": 8.18, "largest_move_of_a_slab_atom_Å": 0.4, "the_last_copy_is_bonded": "C to 1 Rh", "the_last_copy's_wavenumbers_cm-1": "70 119 333 359 397 2091", "structure_Å": "C 3.27 6.11 0.05; N 2.71 5.40 0.97; C 7.90 5.42 1.16; N 7.97 5.50 2.35; C 1.69 1.86 1.14; N 1.56 1.76 2.32; C 5.82 7.13 1.15; N 5.95 7.35 2.32; C 3.58 8.85 1.14; N 3.50 8.70 2.32; C -0.44 3.72 1.15; N -0.25 3.89 2.32; C 9.51 1.02 0.05; N 8.93 0.33 0.97; C 1.20 7.88 0.05; N 0.64 7.17 0.98; C -0.87 9.57 0.05; N -1.45 8.88 0.98; C 7.41 2.71 0.06; N 6.87 2.02 0.99; C 5.35 4.39 0.06; N 4.78 3.73 0.99; C 4.43 1.16 2.17; N 4.18 0.86 3.28"}}, {"copies": 13, "per_nm²": 12.2, "mean_of_all_copies_eV": {"rev-vdW-DF2": 2.68, "r²SCAN+rVV10": 2.9, "optB88-vdW": 2.62, "RPBE": 3.32}, "in_rev-vdW-DF2": {"copies_by_their_bonds": {"C to 2 Rh": 3, "C to 3 Rh; N to 2 Rh": 3, "C to 3 Rh; N to 1 Rh": 2, "C to 3 Rh": 2, "C to 1 Rh": 1, "C to 2 Rh; N to 3 Rh": 1, "C to 2 Rh; N to 1 Rh": 1}, "bonds_to_the_slab_Å": {"C–Rh": "1.92 to 2.42", "N–Rh": "1.97 to 2.33"}, "to_the_nearest_other_copy_Å": "2.50 to 2.87", "copies_under_a_slab_atom": 1, "mean_bader_charge_e": -0.42, "work_function_eV": 8.65, "largest_move_of_a_slab_atom_Å": 1.68, "the_last_copy_is_bonded": "C to 3 Rh; N to 1 Rh", "the_last_copy's_wavenumbers_cm-1": "153 252 266 331 359 1876", "structure_Å": "C 3.32 4.44 3.36; N 3.62 4.88 4.41; C 8.37 8.10 1.79; N 8.15 8.71 2.77; C 9.20 0.21 0.44; N 10.31 0.80 0.52; C -0.01 6.20 1.88; N 0.49 6.14 2.95; C 0.60 3.29 1.33; N 0.80 3.18 2.51; C 5.29 4.38 0.05; N 4.71 3.69 0.94; C 5.73 7.08 1.12; N 5.30 6.86 2.20; C 2.61 5.37 0.79; N 3.13 6.33 0.17; C 7.95 5.25 1.14; N 7.74 4.73 2.19; C 7.51 2.68 0.03; N 6.95 2.02 0.97; C 3.48 9.45 1.28; N 4.03 9.53 2.34; C 0.22 8.26 0.47; N 1.07 8.77 1.18; C 3.04 1.29 1.24; N 3.23 1.50 2.40"}}], "denser_layers": "The search stopped once further copies bound over 3.5 eV more weakly than a lone one on PET-MAD. The last rows may lie past any real saturation.", "whether_the_methods_agree_on_further_copies": {"margin_eV": 0.05, "on_each_member's_sign": {"agree": 9, "disagree": 0}, "on_each_pair's_order": {"agree": 32, "disagree": 1, "too_close_to_tell": 3}}, "doubts": ["Some of these results are doubtful; see the notes after them."], "notes_on_the_results": {"doubts": ["With 13 in the cell, atoms of the slab move by up to 1.7 Å, which the listed structures don't show. So those energies include a lifting of atoms or a rebuilding of the face, which wasn't searched for itself. They can lie several eV a cell above the lowest, so no further copy's energy is listed between such a row and the next."]}, "run_times": ["a search for a fragment's layers with the learned potential PET-MAD (100 atoms): 3,982 s on 16 vCPUs (AMD EPYC).", "anneals by molecular dynamics, and relaxations with a learned potential, and not DFT, 10 runs (74 to 98 atoms): 28 to 102 s each on one shared H100.", "relaxations with a learned potential, and not DFT, 10 runs (74 to 98 atoms): 1 to 4 s each on one shared H100.", "rev-vdW-DF2 relaxation of a slab in our DFT code, 40 runs (72 to 98 atoms): 34 to 440 s each on 16 vCPUs (AMD EPYC).", "rev-vdW-DF2 single point on a slab in our DFT code, with a search for lower electronic states, 12 runs (72 to 98 atoms): 25 to 738 s each on 16 vCPUs (AMD EPYC).", "r²SCAN+rVV10 single point on a slab in our DFT code, with a search for lower electronic states, 11 runs (72 to 98 atoms): 122 to 432 s each on 16 vCPUs (AMD EPYC, Intel Xeon).", "optB88-vdW single point on a slab in our DFT code, with a search for lower electronic states, 11 runs (72 to 98 atoms): 38 to 103 s each on 16 vCPUs (AMD EPYC).", "RPBE single point on a slab in our DFT code, with a search for lower electronic states, 11 runs (72 to 98 atoms): 29 to 73 s each on 16 vCPUs (AMD EPYC, Intel Xeon).", "rev-vdW-DF2 force constants of an adsorbate by finite differences in our DFT code, 10 runs (74 to 98 atoms): 234 to 362 s each on 16 vCPUs (AMD EPYC)."]}